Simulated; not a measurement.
{"formula": "NaH2PO4·H2O", "space_group": "Pna2_1", "property": "refractive index and optical absorption", "method": {"name": "r²SCAN by independent particles, moved to HSE06's gap, without excitons, local fields, phonons or spin–orbit coupling", "program": "dft", "known_error": "In our tests on 54 crystals with direct gaps over 1.2 eV, it missed the refractive index measured below the gap by 3% on average, while Abbe numbers were about a quarter too high, and absorption near the edge was often only half the measured."}, "notes": ["The onsets share the error of HSE06's gap. In our tests on 19 crystals other than halides to which it gave over 6 eV, HSE06 missed the measured gap, mostly an edge of absorption, by 0.65 eV on average, and was usually too narrow.", "The remaining notes are on the crystal's structure and ground state.", "The gap in r²SCAN is typically 20 to 30% too narrow, by our tests."], "caution": "The crystal's structure or ground state is in some doubt; see the notes after the results.", "values": {"refractive_index_at_long_wavelengths": 1.48, "electronic_permittivity": 2.2, "refractive_index_at_589_nm": 1.49, "refractive_index_at_589_nm_by_polarisation": {"along a": 1.5, "along b": 1.5, "along c": 1.47}, "birefringence_at_long_wavelengths": 0.038, "birefringence_at_589_nm": 0.039, "abbe_number": 86, "onset_of_direct_absorption_at_1_per_μm_eV": 7.83, "onset_above_band_gap_eV": 0.68, "onset_of_direct_absorption_at_10_per_μm_eV": 8.97, "direct_absorption_at_589_nm_per_μm": 0, "efficiency_of_an_ideal_solar_cell_0.5_μm_thick_by_direct_absorption_percent": 0.0}, "measured": ["Measured: refractive index 1.456.", "Measured: refractive index 1.4852 (at 589 nm, anisotropic crystal).", "Measured: refractive index 1.4852 (orthorhombic, single listed value).", "Measured: refractive index 1.4852 (orthorhombic, at 589 nm).", "Measured on NaPO3(H2O)2 (triclinic): size of the birefringence 0.009 (at 589 nm)."], "structure": {"cell": {"a": 7.567, "b": 7.823, "c": 7.344}, "sites": [["Na", "4a", 0.0015, 0.0154, 0], ["H", "4a", 0.0521, 0.3913, 0.0197], ["H", "4a", 0.1929, 0.7323, 0.7712], ["H", "4a", 0.2128, 0.6607, 0.1347], ["H", "4a", 0.2226, 0.4086, 0.2571], ["P", "4a", 0.1251, 0.3765, 0.7354], ["O", "4a", 0.0425, 0.5462, 0.1546], ["O", "4a", 0.076, 0.2984, 0.9281], ["O", "4a", 0.1657, 0.2119, 0.6195], ["O", "4a", 0.163, 0.8534, 0.7687], ["O", "4a", 0.2202, 0.9953, 0.2471]], "relaxed_in": "r²SCAN", "starting_structure": "a calculated one from the Materials Project"}, "ground_state": {"method": "r²SCAN", "program": "dft", "energy_above_hull_meV_per_atom": 1, "magnetic_order": "none"}, "notes_on_the_results": {"notes": ["Every transition is moved up by 1.19 eV, which makes the least direct gap 7.16 eV, as in HSE06. That is also its band gap, to within 0.02 eV.", "The transition across r²SCAN's least direct gap, at Γ, is forbidden or nearly so: its Kane energy 2|p|²/m is under 0.01 eV. The first transition at that point whose mean Kane energy is 1 eV or more lies 0.64 eV higher.", "Direct absorption that is under 1 per μm, but can still matter in a thick piece, begins at the least direct gap of 7.16 eV.", "Some polarisation reaches 1 per μm at 7.79 eV, and at 8.16 eV all of them do, a spread of 0.37 eV. By axis, it is first reached at 7.79 eV along a, 8.16 eV along b and 7.82 eV along c.", "Up to 14 eV, the mean ε₂, smoothed, has peaks of 2.3 at 12.2 eV and 2.2 at 12.8 eV.", "The remaining notes are on the crystal's structure and ground state.", "Learned potentials relaxed some other structures of this formula and put them higher, and DFT didn't calculate them, so one may still be lower."]}, "run_times": {"this_property": ["HSE06 single point with band energies (44 atoms, 3×3×3 k-mesh, bands at 8 k-points): 70 s on 16 vCPUs (AMD EPYC).", "r²SCAN single point with independent-particle optics, 2 runs (44 atoms, 36 k-points): 57 s (1 k-point for the optics, 77 empty bands) and 11 min (113 empty bands) on 4 vCPUs (AMD EPYC).", "Together these used 66 vCPU-minutes."]}}